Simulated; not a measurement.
{"formula": "Y3Mg3Ir2Ag", "space_group": "P-62m", "property": "electric field gradients and quadrupole couplings", "method": {"name": "r²SCAN", "program": "dft", "known_error": "These runs use's own PAW data, which differ from the ground state's."}, "notes": ["The gradients are for atoms at rest. Vzz is the tensor's principal value of largest size. A coupling is the size of eQVzz/h, for the isotope's tabulated quadrupole moment Q (Stone, IAEA, INDC(NDS)-0833, 2021).", "Spin–orbit coupling is left out, which can move the gradients at and beside Ir. In our tests it moved some heavy elements' by next to nothing, and Bi's in Bi₂Se₃ by over half."], "caution": "Some of these results are doubtful; see the notes after them.", "structure": {"cell": {"a": 7.401, "c": 4.034}, "sites": [["Y", "3f", 0.4215, 0, 0], ["Mg", "3g", 0.7469, 0, 0.5], ["Ir", "2d", "1/3", "2/3", 0.5], ["Ag", "1a", 0, 0, 0]], "relaxed_in": "r²SCAN", "starting_structure": "a calculated one from the Open Quantum Materials Database"}, "values": {"sites": {"Y": {"Vzz_1e21_V_per_m2": 5.29, "asymmetry": 0.51}, "Mg": {"Vzz_1e21_V_per_m2": -0.53, "asymmetry": 0.84, "isotope": "25Mg", "quadrupole_coupling_size_MHz": 2.56, "highest_NQR_line_MHz": 0.695}, "Ir": {"Vzz_1e21_V_per_m2": 16.3, "asymmetry": 0.0, "Vzz_axis": "along c", "isotope": "191Ir", "quadrupole_coupling_size_MHz": 321, "highest_NQR_line_MHz": 161}, "Ag": {"Vzz_1e21_V_per_m2": 3.91, "asymmetry": 0.0}}}, "ground_state": {"method": "r²SCAN", "program": "dft", "energy_above_hull_meV_per_atom": 12, "magnetic_order": "none"}, "notes_on_the_results": {"notes": ["By Löwdin's projections in the DFT code, Ir's d orbitals hold 8.39 electrons, and dxy + dx²−y² − (dxz + dyz)/2 − dz² is +0.02, with z along the axis of Vzz. These counts move charge from anions to cations, so they compare only between sites with like neighbours, and to about 0.03 electron. A positive imbalance makes Vzz more positive, but uneven p orbitals, which aren't counted, often outweigh it.", "The gradient at Ir is less sure than the known error says.", "At Y, Mg and Ag, a coarser mesh of k-points may change the gradient by up to a quarter, or by 0.04 × 10²¹ V/m² where it is small.", "Where the asymmetry is near 1, Vzz's sign and axis say little."]}, "run_times": {"this_property": ["r²SCAN single point with electric field gradients (9 atoms, 2,420 k-points): 3.8 min on 4 vCPUs (Intel Xeon).", "r²SCAN single point with electric field gradients on a coarser k-mesh as a check (9 atoms, 1,296 k-points): 46 s on 4 vCPUs (Intel Xeon).", "r²SCAN single point (9 atoms, 588 k-points): 32 s on 4 vCPUs (AMD EPYC).", "Together these used 20 vCPU-minutes."]}}